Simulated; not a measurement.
{"formula": "Ba2AlTiTe5", "space_group": "Cmc2_1", "property": "electric field gradients and quadrupole couplings", "method": {"name": "r²SCAN+rVV10", "program": "dft", "known_error": "In our tests on 74 crystals, none a known magnet or with a U, 83 quadrupole couplings lay typically 10% from the measured ones, but small ones can be far off, and in four salts with nearly degenerate d orbitals Fe's Mössbauer splittings were mostly 1.6 to 3 times too large."}, "notes": ["The gradients are for atoms at rest. Vzz is the tensor's principal value of largest size. A coupling is the size of eQVzz/h, for the isotope's tabulated quadrupole moment Q (Stone, IAEA, INDC(NDS)-0833, 2021). A site's number counts its element's sites in the structure's order.", "Spin–orbit coupling is left out, which can move the gradients at and beside Te. In our tests it moved some heavy elements' by next to nothing, and Bi's in Bi₂Se₃ by over half.", "The gradients are those of the magnetic state, whose order, uneven filling of the orbitals or slight distortion can give a site a gradient or an asymmetry that the structure's symmetry forbids. Where it makes a site's atoms differ, the largest is given. An NQR line leaves out the hyperfine field of that order, which would split it.", "The remaining notes are on the crystal's structure and ground state.", "Without a U, the gap in r²SCAN+rVV10 of a compound with moments on an open d shell can be several times too narrow.", "r²SCAN+rVV10 can choose the wrong magnetic order, or give one to a crystal that really has none."], "caution": "Some of these results are doubtful; see the notes after them.", "structure": {"cell": {"a": 4.408, "b": 19.796, "c": 13.879}, "sites": [["Ba", "4a", 0, 0.1234, 0], ["Ba", "4a", 0, 0.1317, 0.3783], ["Al", "4a", 0, 0.4353, 0.2586], ["Ti", "4a", 0, 0.209, 0.6674], ["Te", "4a", 0, 0.0531, 0.6499], ["Te", "4a", 0, 0.2952, 0.0389], ["Te", "4a", 0, 0.3073, 0.3113], ["Te", "4a", 0, 0.3462, 0.6866], ["Te", "4a", 0, 0.5005, 0.4182]], "relaxed_in": "r²SCAN+rVV10", "starting_structure": "a calculated one from the Alexandria database"}, "values": {"sites": {"Ba1": {"Vzz_1e21_V_per_m2": -5.5, "asymmetry": 0.73, "isotope": "137Ba", "quadrupole_coupling_size_MHz": 31.4, "highest_NQR_line_MHz": 17.1}, "Ba2": {"Vzz_1e21_V_per_m2": -3.43, "asymmetry": 0.43, "isotope": "137Ba", "quadrupole_coupling_size_MHz": 19.6, "highest_NQR_line_MHz": 10.1}, "Al": {"Vzz_1e21_V_per_m2": -1.14, "asymmetry": 0.52, "Vzz_axis": "towards a neighbouring Te", "isotope": "27Al", "quadrupole_coupling_size_MHz": 4.06, "highest_NQR_line_MHz": 1.16}, "Ti": {"Vzz_1e21_V_per_m2": 6.0, "asymmetry": 0.19, "isotope": "49Ti", "quadrupole_coupling_size_MHz": 35.8, "highest_NQR_line_MHz": 7.65}, "Te1": {"Vzz_1e21_V_per_m2": 22.8, "asymmetry": 0.32}, "Te2": {"Vzz_1e21_V_per_m2": 8.55, "asymmetry": 0.6}, "Te3": {"Vzz_1e21_V_per_m2": 11.6, "asymmetry": 0.66}, "Te4": {"Vzz_1e21_V_per_m2": -5.56, "asymmetry": 0.85}, "Te5": {"Vzz_1e21_V_per_m2": 26.6, "asymmetry": 0.21}}}, "ground_state": {"method": "r²SCAN+rVV10", "program": "dft", "energy_above_hull_meV_per_atom": 35, "magnetic_order": "ferromagnetic", "kind_of_order_is_decided_in_this_method": false}, "notes_on_the_results": {"notes": ["By Löwdin's projections, Al's p orbital along the axis of Vzz holds 0.63 electrons, and the two across it 0.61 each on average. These counts move charge from anions to cations, so they compare only between sites with like neighbours, and to about 0.03 electron. In our tests an imbalance of under 0.2 electron followed the gradient poorly.", "Where the asymmetry is near 1, Vzz's sign and axis say little.", "The remaining notes are on the crystal's structure and ground state.", "The magnetic order is undecided, since the lowest states are too close to rank with confidence."]}, "run_times": {"this_property": ["r²SCAN+rVV10 single point with electric field gradients (18 atoms, 80 k-points, spin-polarised): 2.1 min on 16 vCPUs (AMD EPYC).", "r²SCAN+rVV10 single point (18 atoms, 80 k-points, spin-polarised): 2.4 min on 16 vCPUs (AMD EPYC).", "Together these used 72 vCPU-minutes."]}}